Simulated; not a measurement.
{"material": "amorphous Zr₀.₉Ga₀.₁O₁.₉₅ on Si", "family": "amorphous insulators on silicon, germanium and other cubic channels", "design": {"channel": "Si", "host": "Zr", "guest": "Ga", "share": 0.1, "nitrogen": 0}, "what": "one cell of amorphous Zr₀.₉Ga₀.₁O₁.₉₅", "formula": "Ga4Zr31O68", "method": "Quenched from the melt with the learned potential PET-MAD, which also gave the vibrations, and relaxed with its cell in r²SCAN (our DFT code). The gap with vibrations is from one snapshot, so its difference from the gap at rest is noisy. A gap is at Γ. It passes over one filled level for every 20 anions, and up to as many empty ones that are spread over fewer than ten atoms. The optical permittivity is from r²SCAN in VASP.", "check_against_measurements": {"summary": "This method failed its check, against internal photoemission from one group on 12 channels and photoemission from seven groups on silicon. Between channels, a change in the insulator's conduction edge over the channel's valence edge was 0.68 eV off (root mean square), where 0.5 was allowed and predicting no change gives 0.70. A change of insulator was 0.69 eV off for electrons, against 0.64, and 0.87 for holes, against 0.92. Without silica, both were about twice as far off as predicting no change. Against internal photoemission, the conduction edges of insulators other than silica lay 0.5 eV too low on silicon, on average, and 0.5 eV too high on germanium. Barriers for holes were 0.7 eV too high on average, and Al₂O₃'s and HfO₂'s on silicon 0.9 to 2.3 eV too high. Nine of the alloy channels weren't compared, SiGe among them. The channel's gap, which the barrier for electrons subtracts, is unchecked, as are the density, the permittivity and the bonds.", "properties": {}}, "caveats": ["By our own rule, a cell is partly crystallised if its cations' strongest Bragg peak is over half a perfect crystal's. Glassy ones have 0.15 to 0.4 of it, and some lie between.", "The hybrid's gaps of these glasses can miss those of real films by about 2 eV either way. Silica's is 9.9 eV against a measured 8.9 (Afanas'ev and Stesmans, 2000)."], "quench_ps": 14.1, "partly_crystallised": false, "density_g_cm3": 5.293, "optical_permittivity_zz": 4.424, "gap_ev": {"r2scan": 4.223, "hse06": 5.32, "dielectric_dependent_pbe0": 5.858, "dielectric_dependent_pbe0_with_vibrations": 5.529}, "cations": {"Ga": {"anions_around": 4.75, "median_bond_angstrom": 1.885}, "Zr": {"anions_around": 6.645, "median_bond_angstrom": 2.123}}, "largest_force_left_ev_angstrom": 0.038, "structure_from_learned_potential": {"lattice_angstrom": [[10.983, 0.0, 0.0], [0.0, 10.983, 0.0], [0.0, 0.0, 10.983]], "sites_fractional": [["O", 0.2898, 0.473, 0.6451], ["Zr", 0.643, 0.575, 0.6123], ["Zr", 0.8083, 0.0676, 0.5131], ["Zr", 0.1263, 0.5765, 0.3137], ["O", 0.2938, 0.5327, 0.8944], ["O", 0.0535, 0.4091, 0.255], ["O", 0.4477, 0.0909, 0.2138], ["Zr", 0.6226, 0.041, 0.2591], ["Zr", 0.6192, 0.0415, 0.9511], ["Zr", 0.0894, 0.3614, 0.076], ["O", 0.2333, 0.5022, 0.1421], ["O", 0.1777, 0.2583, 0.6525], ["Zr", 0.331, 0.6371, 0.5531], ["Zr", 0.9935, 0.9782, 0.2245], ["O", 0.3969, 0.8155, 0.1274], ["O", 0.7777, 0.9569, 0.8739], ["O", 0.7785, 0.4152, 0.2014], ["O", 0.515, 0.8807, 0.3178], ["Zr", 0.4485, 0.465, 0.8115], ["O", 0.9158, 0.2951, 0.0337], ["Zr", 0.5921, 0.8346, 0.4861], ["Ga", 0.6585, 0.6132, 0.9219], ["O", 0.7449, 0.7296, 0.5405], ["O", 0.915, 0.3816, 0.4461], ["O", 0.4876, 0.6779, 0.9416], ["O", 0.2688, 0.7899, 0.9205], ["O", 0.5428, 0.3722, 0.1426], ["Zr", 0.8487, 0.8501, 0.0208], ["O", 0.3348, 0.0296, 0.4039], ["Zr", 0.3139, 0.6558, 0.0555], ["O", 0.0447, 0.8753, 0.0585], ["O", 0.4251, 0.1966, 0.5801], ["Zr", 0.0125, 0.2498, 0.358], ["O", 0.8726, 0.8358, 0.2051], ["O", 0.5456, 0.4152, 0.649], ["O", 0.9093, 0.7493, 0.8813], ["O", 0.9265, 0.9722, 0.636], ["Zr", 0.3953, 0.4379, 0.2408], ["O", 0.1657, 0.9783, 0.5796], ["O", 0.2534, 0.7497, 0.6771], ["O", 0.3538, 0.3135, 0.8127], ["O", 0.9996, 0.8582, 0.4059], ["Zr", 0.0945, 0.8001, 0.5618], ["O", 0.1767, 0.969, 0.2458], ["O", 0.2031, 0.715, 0.2177], ["O", 0.6833, 0.4575, 0.459], ["Ga", 0.4823, 0.2215, 0.109], ["O", 0.4485, 0.3384, 0.3942], ["O", 0.7336, 0.9318, 0.3872], ["Ga", 0.3103, 0.1699, 0.8984], ["O", 0.648, 0.9265, 0.1012], ["O", 0.9767, 0.179, 0.5369], ["Zr", 0.4144, 0.7882, 0.8019], ["O", 0.4687, 0.6299, 0.7082], ["O", 0.6948, 0.9476, 0.6136], ["O", 0.1278, 0.6341, 0.4891], ["O", 0.7973, 0.4859, 0.6878], ["O", 0.1639, 0.2699, 0.9322], ["O", 0.8992, 0.0995, 0.3367], ["Zr", 0.5911, 0.2949, 0.5088], ["O", 0.6758, 0.7045, 0.3059], ["O", 0.6544, 0.1637, 0.1224], ["O", 0.3168, 0.2868, 0.1557], ["O", 0.1949, 0.2401, 0.3985], ["O", 0.2854, 0.4982, 0.3945], ["Zr", 0.2641, 0.1343, 0.2516], ["Zr", 0.7222, 0.3588, 0.0454], ["Zr", 0.1763, 0.4087, 0.8012], ["Zr", 0.318, 0.86, 0.2903], ["O", 0.5121, 0.9286, 0.8586], ["O", 0.7143, 0.7114, 0.046], ["Zr", 0.8421, 0.7602, 0.3679], ["Zr", 0.1692, 0.9428, 0.95], ["O", 0.2569, 0.0692, 0.0371], ["Zr", 0.8148, 0.8382, 0.715], ["O", 0.9521, 0.2308, 0.768], ["Zr", 0.0751, 0.1015, 0.6882], ["O", 0.2916, 0.7845, 0.4463], ["O", 0.0557, 0.4879, 0.936], ["Zr", 0.2997, 0.3288, 0.5276], ["O", 0.885, 0.0361, 0.0782], ["O", 0.0282, 0.4643, 0.703], ["Zr", 0.3459, 0.0254, 0.5848], ["O", 0.472, 0.1606, 0.9542], ["O", 0.5127, 0.6626, 0.4928], ["O", 0.8046, 0.506, 0.9424], ["O", 0.9592, 0.7279, 0.662], ["O", 0.9269, 0.6026, 0.3329], ["O", 0.7238, 0.2009, 0.9081], ["Zr", 0.8971, 0.3421, 0.629], ["O", 0.7467, 0.2271, 0.5996], ["O", 0.4552, 0.5993, 0.1748], ["O", 0.7, 0.6844, 0.7706], ["Zr", 0.8955, 0.1469, 0.9276], ["Zr", 0.5745, 0.7517, 0.1631], ["Ga", 0.8122, 0.4758, 0.3475], ["O", 0.5893, 0.453, 0.9236], ["O", 0.2636, 0.0523, 0.7792], ["O", 0.0811, 0.1777, 0.1939], ["O", 0.6472, 0.1486, 0.4069], ["O", 0.4587, 0.8867, 0.6146], ["O", 0.0327, 0.0268, 0.8566], ["Zr", 0.9198, 0.5713, 0.8183]]}, "structure_after_r2scan": {"lattice_angstrom": [[10.94, -0.192, -0.152], [-0.192, 11.036, 0.083], [-0.152, 0.083, 10.906]], "sites_fractional": [["O", 0.2855, 0.4758, 0.6507], ["Zr", 0.6427, 0.5738, 0.6107], ["Zr", 0.8046, 0.0691, 0.5128], ["Zr", 0.1264, 0.5751, 0.3144], ["O", 0.2968, 0.5273, 0.8981], ["O", 0.0522, 0.4078, 0.2579], ["O", 0.4481, 0.0955, 0.2171], ["Zr", 0.6255, 0.042, 0.2564], ["Zr", 0.6199, 0.045, 0.9454], ["Zr", 0.1026, 0.3572, 0.0824], ["O", 0.2312, 0.4998, 0.1453], ["O", 0.1759, 0.2605, 0.6511], ["Zr", 0.3318, 0.6365, 0.5517], ["Zr", 0.9945, 0.9817, 0.2274], ["O", 0.3927, 0.8167, 0.1217], ["O", 0.7723, 0.9503, 0.8699], ["O", 0.7786, 0.4114, 0.2031], ["O", 0.5154, 0.8818, 0.3132], ["Zr", 0.4447, 0.4658, 0.811], ["O", 0.9204, 0.2981, 0.0383], ["Zr", 0.5891, 0.8348, 0.4852], ["Ga", 0.6644, 0.6129, 0.9223], ["O", 0.7442, 0.7317, 0.5395], ["O", 0.9151, 0.3798, 0.4469], ["O", 0.4906, 0.6832, 0.9479], ["O", 0.2633, 0.7854, 0.9166], ["O", 0.5386, 0.3753, 0.1412], ["Zr", 0.8523, 0.853, 0.0164], ["O", 0.3441, 0.0281, 0.4097], ["Zr", 0.3091, 0.654, 0.0539], ["O", 0.0456, 0.8778, 0.0642], ["O", 0.4294, 0.1924, 0.5878], ["Zr", 0.0136, 0.25, 0.3617], ["O", 0.8657, 0.8429, 0.2042], ["O", 0.5297, 0.4175, 0.638], ["O", 0.9132, 0.7508, 0.8807], ["O", 0.9251, 0.9736, 0.6339], ["Zr", 0.397, 0.4369, 0.2421], ["O", 0.1647, 0.9771, 0.5779], ["O", 0.2553, 0.7503, 0.6741], ["O", 0.3501, 0.3121, 0.8107], ["O", 0.9996, 0.8577, 0.4038], ["Zr", 0.0972, 0.796, 0.5594], ["O", 0.1788, 0.9724, 0.2528], ["O", 0.2004, 0.7123, 0.2125], ["O", 0.6839, 0.4552, 0.4598], ["Ga", 0.4819, 0.2228, 0.1086], ["O", 0.4442, 0.3276, 0.3915], ["O", 0.7328, 0.9327, 0.3866], ["Ga", 0.3082, 0.1685, 0.8992], ["O", 0.6409, 0.9319, 0.097], ["O", 0.9721, 0.181, 0.5389], ["Zr", 0.4133, 0.7865, 0.8022], ["O", 0.4681, 0.6314, 0.7096], ["O", 0.6932, 0.9459, 0.613], ["O", 0.129, 0.6313, 0.4894], ["O", 0.7962, 0.4843, 0.6912], ["O", 0.1609, 0.2644, 0.934], ["O", 0.8971, 0.1001, 0.335], ["Zr", 0.5897, 0.2891, 0.5104], ["O", 0.6709, 0.704, 0.2999], ["O", 0.6558, 0.1697, 0.12], ["O", 0.3101, 0.2875, 0.1549], ["O", 0.1977, 0.2393, 0.4074], ["O", 0.2895, 0.4985, 0.3991], ["Zr", 0.2686, 0.1379, 0.2653], ["Zr", 0.7277, 0.3567, 0.0445], ["Zr", 0.1701, 0.4039, 0.8003], ["Zr", 0.3189, 0.8615, 0.2845], ["O", 0.5037, 0.9365, 0.8523], ["O", 0.716, 0.7159, 0.0444], ["Zr", 0.8371, 0.76, 0.3646], ["Zr", 0.1683, 0.9386, 0.9486], ["O", 0.257, 0.0647, 0.0363], ["Zr", 0.817, 0.8373, 0.7138], ["O", 0.9624, 0.2356, 0.7677], ["Zr", 0.0749, 0.0981, 0.6864], ["O", 0.2943, 0.7817, 0.4397], ["O", 0.0599, 0.4837, 0.9352], ["Zr", 0.3077, 0.3306, 0.5395], ["O", 0.8876, 0.0376, 0.0746], ["O", 0.0273, 0.4696, 0.6997], ["Zr", 0.3485, 0.0209, 0.5906], ["O", 0.4723, 0.1613, 0.9537], ["O", 0.5134, 0.6601, 0.4908], ["O", 0.8097, 0.5108, 0.9467], ["O", 0.962, 0.7289, 0.6624], ["O", 0.9247, 0.6052, 0.3335], ["O", 0.7324, 0.1998, 0.9034], ["Zr", 0.895, 0.3441, 0.6301], ["O", 0.7432, 0.2249, 0.6052], ["O", 0.4508, 0.6018, 0.1778], ["O", 0.6999, 0.682, 0.768], ["Zr", 0.9055, 0.154, 0.9289], ["Zr", 0.5709, 0.7545, 0.1531], ["Ga", 0.8126, 0.4745, 0.3492], ["O", 0.5919, 0.454, 0.9203], ["O", 0.2594, 0.0526, 0.7785], ["O", 0.0846, 0.1773, 0.2001], ["O", 0.6475, 0.1498, 0.4052], ["O", 0.4581, 0.8808, 0.6129], ["O", 0.0301, 0.0259, 0.8567], ["Zr", 0.9256, 0.5727, 0.8202]]}, "run_times": ["r²SCAN and HSE06 on the channel's crystal in our DFT code (8 atoms): 26 s on 16 vCPUs (Intel Xeon).", "melt, quench and vibrations of the glass with PET-MAD, 6 runs (103 atoms): 2,707 to 3,228 s each on 4 vCPUs (AMD EPYC).", "r²SCAN relaxation of the glass in our DFT code, 6 runs (103 atoms): 132 to 308 s each on 16 vCPUs (AMD EPYC).", "levels of the glass in our DFT code, once with HSE06 and twice with dielectric-dependent PBE0, 6 runs (103 atoms): 269 to 403 s each on 16 vCPUs (AMD EPYC, Intel Xeon).", "melt and quench of the insulator on the channel with PET-MAD, 10 runs (216 atoms): 821 to 1,651 s each on 16 vCPUs (AMD EPYC).", "r²SCAN relaxation of the stack in our DFT code, 10 runs (216 atoms): 132 to 381 s each on 16 vCPUs (AMD EPYC, Intel Xeon)."]}